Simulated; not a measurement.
{"formula": "C2H14F4N2O2V", "space_group": "P-1", "property": "electric field gradients and quadrupole couplings", "method": {"name": "r²SCAN+U+rVV10 (U = 1 eV on V)", "program": "dft", "known_error": "In our tests on 74 crystals, none a known magnet or with a U, 83 quadrupole couplings lay typically 10% from the measured ones, but small ones can be far off, and in four salts with nearly degenerate d orbitals Fe's Mössbauer splittings were mostly 1.6 to 3 times too large."}, "notes": ["The gradients are for atoms at rest. Vzz is the tensor's principal value of largest size. A coupling is the size of eQVzz/h, for the isotope's tabulated quadrupole moment Q (Stone, IAEA, INDC(NDS)-0833, 2021). A site's number counts its element's sites in the structure's order.", "The gradients are those of the magnetic state, whose order, uneven filling of the orbitals or slight distortion can give a site a gradient or an asymmetry that the structure's symmetry forbids. Where it makes a site's atoms differ, the largest is given. An NQR line leaves out the hyperfine field of that order, which would split it.", "Our tests had no ²H, and no ¹⁴N in a molecule. Where water or a CH₃, NH₃ or NH₄ group turns, a measured coupling is an average, and can be far smaller.", "The remaining notes are on the crystal's structure and ground state.", "r²SCAN+U+rVV10 can choose the wrong magnetic order, or give one to a crystal that really has none.", "A U can give moments to a compound with one d electron that really has none, as it does the metal SrVO₃, and VO₂, whose ions really pair."], "caution": "The crystal's structure or ground state is in some doubt; see the notes after the results.", "values": {"sites": {"N1": {"Vzz_1e21_V_per_m2": 2.16, "asymmetry": 0.34, "isotope": "14N", "quadrupole_coupling_size_MHz": 1.07, "highest_NQR_line_MHz": 0.891}, "N2": {"Vzz_1e21_V_per_m2": 2.64, "asymmetry": 0.1, "isotope": "14N", "quadrupole_coupling_size_MHz": 1.31, "highest_NQR_line_MHz": 1.01}, "H1": {"Vzz_1e21_V_per_m2": 2.63, "asymmetry": 0.06, "isotope": "2H", "quadrupole_coupling_size_MHz": 0.182, "highest_NQR_line_MHz": 0.139}, "H2": {"Vzz_1e21_V_per_m2": 3.36, "asymmetry": 0.13, "isotope": "2H", "quadrupole_coupling_size_MHz": 0.232, "highest_NQR_line_MHz": 0.182}, "H3": {"Vzz_1e21_V_per_m2": 2.77, "asymmetry": 0.06, "isotope": "2H", "quadrupole_coupling_size_MHz": 0.192, "highest_NQR_line_MHz": 0.147}, "H4": {"Vzz_1e21_V_per_m2": 2.74, "asymmetry": 0.07, "isotope": "2H", "quadrupole_coupling_size_MHz": 0.189, "highest_NQR_line_MHz": 0.145}, "H5": {"Vzz_1e21_V_per_m2": 2.95, "asymmetry": 0.01, "isotope": "2H", "quadrupole_coupling_size_MHz": 0.204, "highest_NQR_line_MHz": 0.153}, "H6": {"Vzz_1e21_V_per_m2": 2.65, "asymmetry": 0.02, "isotope": "2H", "quadrupole_coupling_size_MHz": 0.183, "highest_NQR_line_MHz": 0.138}, "H7": {"Vzz_1e21_V_per_m2": 2.77, "asymmetry": 0.07, "isotope": "2H", "quadrupole_coupling_size_MHz": 0.191, "highest_NQR_line_MHz": 0.147}, "H8": {"Vzz_1e21_V_per_m2": 2.79, "asymmetry": 0.04, "isotope": "2H", "quadrupole_coupling_size_MHz": 0.193, "highest_NQR_line_MHz": 0.146}, "H9": {"Vzz_1e21_V_per_m2": 2.86, "asymmetry": 0.06, "isotope": "2H", "quadrupole_coupling_size_MHz": 0.197, "highest_NQR_line_MHz": 0.151}, "H10": {"Vzz_1e21_V_per_m2": 2.73, "asymmetry": 0.06, "isotope": "2H", "quadrupole_coupling_size_MHz": 0.189, "highest_NQR_line_MHz": 0.145}, "H11": {"Vzz_1e21_V_per_m2": 2.78, "asymmetry": 0.08, "isotope": "2H", "quadrupole_coupling_size_MHz": 0.192, "highest_NQR_line_MHz": 0.148}, "H12": {"Vzz_1e21_V_per_m2": 2.65, "asymmetry": 0.05, "isotope": "2H", "quadrupole_coupling_size_MHz": 0.183, "highest_NQR_line_MHz": 0.14}, "H13": {"Vzz_1e21_V_per_m2": 3.46, "asymmetry": 0.13, "isotope": "2H", "quadrupole_coupling_size_MHz": 0.239, "highest_NQR_line_MHz": 0.187}, "H14": {"Vzz_1e21_V_per_m2": 2.79, "asymmetry": 0.08, "isotope": "2H", "quadrupole_coupling_size_MHz": 0.193, "highest_NQR_line_MHz": 0.149}, "V": {"Vzz_1e21_V_per_m2": 3.52, "asymmetry": 0.06, "Vzz_axis": "towards a neighbouring O", "isotope": "51V", "quadrupole_coupling_size_MHz": 4.42, "highest_NQR_line_MHz": 0.947}, "C1": {"Vzz_1e21_V_per_m2": 3.71, "asymmetry": 0.08}, "C2": {"Vzz_1e21_V_per_m2": 3.91, "asymmetry": 0.06}, "O1": {"Vzz_1e21_V_per_m2": -2.44, "asymmetry": 0.2, "isotope": "17O", "quadrupole_coupling_size_MHz": 1.51, "highest_NQR_line_MHz": 0.449}, "O2": {"Vzz_1e21_V_per_m2": -13.5, "asymmetry": 0.77, "isotope": "17O", "quadrupole_coupling_size_MHz": 8.38, "highest_NQR_line_MHz": 2.3}, "F1": {"Vzz_1e21_V_per_m2": 6.53, "asymmetry": 0.09}, "F2": {"Vzz_1e21_V_per_m2": 7.09, "asymmetry": 0.48}, "F3": {"Vzz_1e21_V_per_m2": 6.19, "asymmetry": 0.12}, "F4": {"Vzz_1e21_V_per_m2": 7.58, "asymmetry": 0.31}}}, "structure": {"cell": {"a": 6.875, "b": 7.689, "c": 7.846, "alpha": 111.1, "beta": 90.63, "gamma": 90.76}, "sites": [["N", "2i", 0.2217, 0.3167, 0.0391], ["N", "2i", 0.2575, 0.7928, 0.3989], ["H", "2i", 0.1274, 0.7196, 0.3586], ["H", "2i", 0.145, 0.3772, 0.4252], ["H", "2i", 0.1672, 0.0693, 0.537], ["H", "2i", 0.156, 0.0374, 0.8755], ["H", "2i", 0.1284, 0.3199, 0.1413], ["H", "2i", 0.1486, 0.3661, 0.9506], ["H", "2i", 0.1593, 0.9922, 0.2933], ["H", "2i", 0.3009, 0.7822, 0.5208], ["H", "2i", 0.3858, 0.1257, 0.8352], ["H", "2i", 0.3583, 0.7208, 0.3041], ["H", "2i", 0.3528, 0.0685, 0.0329], ["H", "2i", 0.3399, 0.4042, 0.0946], ["H", "2i", 0.3747, 0.3727, 0.4175], ["H", "2i", 0.3843, 0.0492, 0.412], ["V", "2i", 0.2555, 0.6072, 0.7828], ["C", "2i", 0.2404, 0.9888, 0.4117], ["C", "2i", 0.2831, 0.1232, 0.9385], ["O", "2i", 0.239, 0.7209, 0.9983], ["O", "2i", 0.2644, 0.4483, 0.4777], ["F", "2i", 0.0473, 0.7283, 0.6985], ["F", "2i", 0.0698, 0.4066, 0.7604], ["F", "2i", 0.4406, 0.7555, 0.7067], ["F", "2i", 0.4638, 0.4444, 0.7891]], "relaxed_in": "r²SCAN+U+rVV10 (U = 1 eV on V)", "starting_structure": "a measured one from the Crystallography Open Database"}, "ground_state": {"method": "r²SCAN+U+rVV10", "program": "dft", "energy_above_hull_meV_per_atom": 61, "magnetic_order": "ferromagnetic", "kind_of_order_is_decided_in_this_method": false}, "notes_on_the_results": {"notes": ["By Löwdin's projections, V's d orbitals hold 3.16 electrons, and dxy + dx²−y² − (dxz + dyz)/2 − dz² is +0.27, with z along the axis of Vzz. These counts move charge from anions to cations, so they compare only between sites with like neighbours, and to about 0.03 electron. A positive imbalance makes Vzz more positive, but uneven p orbitals, which aren't counted, often outweigh it.", "The remaining notes are on the crystal's structure and ground state.", "Its volume ends 6% smaller than in the measured structure from which it began. The calculation leaves out thermal and zero-point expansion.", "The magnetic order is undecided, since the lowest states are too close to rank with confidence.", "The gap depends on the order: in r²SCAN+U+rVV10 and on the same k-points, another state, with opposed spins and no net moment, has a gap that is 0.07 eV wider.", "The electrons with a U may settle in several states, and this is the lowest that a search found in this cell."]}, "run_times": {"this_property": ["r²SCAN+U+rVV10 single point with electric field gradients (50 atoms, 120 k-points, spin-polarised): 71 s on 16 vCPUs (AMD EPYC).", "r²SCAN+U+rVV10 single point (50 atoms, 120 k-points, spin-polarised): 82 s on 16 vCPUs (AMD EPYC).", "Together these used 41 vCPU-minutes."]}}